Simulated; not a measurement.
{"formula": "TaNiS5", "space_group": "Cmcm", "property": "band gap", "method": {"name": "HSE06, without phonons or spin–orbit coupling, but for the values that name the coupling", "program": "dft", "known_error": "In our tests HSE06 closed several narrow gaps, of up to 0.3 eV, and an optical one of 0.75 eV. A zero can also be false where the real crystal has a lower symmetry."}, "notes": ["The calculation keeps the crystal's symmetry, so it could miss a gap that needs orbitals or charges to order, or atoms to pair."], "values": {"band_gap_eV": 0.0, "band_gap_with_spin_orbit_eV": 0.0}, "structure": {"cell": {"a": 3.301, "b": 12.06, "c": 13.012}, "sites": [["Ni", "4a", 0, 0, 0], ["Ta", "4c", 0, 0.4976, 0.25], ["S", "4c", 0, 0.8445, 0.25], ["S", "8f", 0, 0.1032, 0.1437], ["S", "8f", 0, 0.3995, 0.0739]], "relaxed_in": "r²SCAN+rVV10", "starting_structure": "a guess, made by putting other elements into another crystal's structure, and relaxing or resizing it with learned potentials"}, "ground_state": {"method": "r²SCAN+rVV10", "program": "dft", "energy_above_hull_meV_per_atom": 83, "band_gap_eV": 0.0, "band_gap_with_spin_orbit_eV": 0.0, "magnetic_order": "none"}, "notes_on_the_results": {"notes": ["When HSE06 is made self-consistent with spin–orbit coupling, there is still no gap."]}, "run_times": {"this_property": ["HSE06 single point with band energies (14 atoms, 54 k-points, bands at 9 k-points): 26 s on 16 vCPUs (AMD EPYC).", "HSE06 single point (14 atoms, 54 k-points): 18 s on 16 vCPUs (AMD EPYC).", "r²SCAN+SOC single point with band energies (14 atoms, 180 k-points, with a search for the band edges over many further k-points): 23 s on 16 vCPUs (AMD EPYC).", "HSE06+SOC single point with band energies (14 atoms, 54 k-points, bands at 4 k-points): 2.5 min on 32 vCPUs (AMD EPYC).", "r²SCAN single point (14 atoms, 48 k-points): 9 s on 4 vCPUs (AMD EPYC).", "r²SCAN single point (14 atoms, 320 k-points): 6 s on 16 vCPUs (AMD EPYC).", "r²SCAN single point with band energies (14 atoms, 225 k-points, bands at 198 k-points): 11 s on 16 vCPUs (AMD EPYC).", "Together these used 1.7 vCPU-hours."]}}